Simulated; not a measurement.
{"material": "amorphous Si₇₇B₂₃ oxynitride with 77% N", "nominal_atomic_percent": {"B": 9.74, "N": 44.39, "O": 13.26, "Si": 32.61}, "how_its_cells_were_made": "The learned potential PET-MAD-S 1.6 cooled 6 melts of about 98 atoms (starting temperature 3700 to 4200 K) at 100 to 120 K/ps, with its pressure corrected to DFT's, to 45% of their starting temperature, and then to 300 K in a few ps. VASP, in r²SCAN+rVV10 without spin, then relaxed each glass's atoms and volume at 0 K. Springs kept the hot anions from pairing. So fast a quench leaves more disorder than a real glass has, and the composition may really crystallise or unmix.", "cell": "Number 2 of 6. One cell's values scatter about the glass's.", "atoms_in_the_cell": {"B": 9, "N": 43, "O": 13, "Si": 32}, "structure": {"method": "A learned potential's quench, last relaxed in r²SCAN+rVV10 by our DFT code.", "cubic_cell_side_angstrom": 10.368, "positions_angstrom": {"B": [[4.62, 6.38, 3.23], [7.23, 6.85, 7.64], [9.94, 2.07, 5.19], [8.61, 2.23, 7.36], [2.21, 6.95, 6.25], [4.37, 5.47, 5.67], [0.3, 1.56, 1.33], [7.61, 8.13, 9.54], [7.73, 4.47, 7.49]], "N": [[3.66, 7.41, 3.15], [1.62, 1.17, 1.68], [8.29, 2.41, 3.4], [1.88, 7.82, 5.16], [7.53, 4.87, 4.18], [4.91, 4.36, 6.41], [8.09, 3.16, 0.67], [9.17, 1.46, 6.27], [5.4, 3.15, 2.79], [10.22, 3.47, 4.85], [7.91, 1.66, 8.49], [9.58, 4.94, 2.47], [4.63, 9.1, 5.47], [7.56, 7.05, 0.17], [7.66, 5.72, 6.79], [3.56, 0.29, 9.76], [9.5, 7.0, 4.49], [6.85, 0.89, 1.63], [7.04, 7.67, 4.99], [7.43, 9.52, 9.75], [4.74, 5.45, 4.29], [5.39, 8.85, 1.01], [4.22, 1.04, 2.04], [2.83, 10.06, 4.08], [5.63, 2.31, 10.18], [8.51, 9.96, 4.25], [5.68, 6.06, 2.25], [3.06, 8.04, 8.57], [0.97, 6.95, 7.11], [4.23, 1.78, 5.13], [3.1, 3.66, 0.56], [7.51, 8.49, 2.25], [7.31, 9.76, 6.79], [4.12, 2.71, 8.0], [2.58, 9.09, 1.44], [9.5, 0.81, 1.67], [2.51, 3.07, 3.28], [6.76, 4.13, 8.53], [8.26, 7.43, 8.4], [0.41, 2.99, 0.99], [3.53, 6.41, 6.43], [4.32, 5.48, 8.98], [5.85, 7.46, 7.52]], "O": [[8.74, 3.6, 7.22], [5.54, 0.46, 8.21], [3.02, 6.48, 0.68], [0.25, 1.15, 4.4], [0.47, 9.46, 3.04], [1.0, 7.03, 2.22], [2.35, 3.53, 5.91], [9.93, 9.13, 6.28], [3.02, 0.19, 7.04], [0.21, 7.37, 9.73], [1.16, 9.52, 8.6], [9.54, 5.11, 10.0], [1.38, 5.36, 4.12]], "Si": [[4.6, 1.48, 9.07], [1.52, 3.78, 4.52], [6.41, 7.38, 1.45], [9.76, 0.28, 3.31], [0.27, 7.81, 5.73], [6.91, 9.71, 1.08], [3.31, 8.45, 4.45], [1.23, 7.87, 8.55], [7.11, 0.13, 8.34], [4.23, 6.93, 7.95], [2.05, 2.86, 1.57], [7.9, 6.18, 5.19], [5.08, 4.17, 8.11], [8.91, 3.87, 3.75], [6.0, 4.66, 3.38], [7.19, 2.84, 9.6], [4.02, 2.2, 3.42], [1.89, 10.14, 2.62], [5.54, 1.98, 1.5], [2.53, 7.47, 1.86], [9.52, 4.12, 0.93], [3.68, 0.21, 5.51], [8.18, 1.87, 1.86], [3.99, 9.93, 0.96], [3.47, 5.11, 0.02], [6.11, 8.58, 6.19], [0.2, 6.09, 3.26], [2.79, 9.77, 8.49], [9.09, 6.62, 9.71], [8.03, 8.42, 3.82], [3.85, 2.99, 6.32], [8.73, 10.19, 5.94]]}}, "density": {"method": "The volume that VASP's r²SCAN+rVV10 gave after the learned potential's quench.", "known_error": "It was 4% from the measured density (root mean square) in 45 oxide glasses and dense films.", "g_per_cm3": 2.69}, "thermal_conductivity": {"method": "Calculated by the harmonic theory of Allen and Feldman, in r²SCAN+rVV10 without spin, by our plane-wave PAW DFT code. That relaxed the cell's atoms again at its volume, to 0.003 eV/Å, and found its force constants by perturbation theory, at 500 eV and Γ. They were interpolated to 4×4×4 wavevectors, with the long-ranged forces of the Born charges. A mode's diffusivity sums its couplings to the others by the heat flux, and we gave that sum's delta function a Gaussian's standard deviation of 2 meV, which is four spacings of the lower half of the modes. The modes have Bose–Einstein statistics, and the structure is frozen at every temperature. Anharmonicity, the long free paths of sound waves, any electrons' heat and a film's interfaces are left out.", "known_error": "It usually reads low, and it failed its check on films. For about 55 bulk oxide glasses at room temperature, it gave a median 0.8 of the measured value, and 0.65 to 1.1 for eight in ten. About a quarter of those were measured as diffusivities, which we multiplied by our own heat capacities. For 19 oxide and nitride films the median was 0.8 too, but that range was 0.5 to 1.6, and it predicted the changes between one laboratory's films no better than assuming none. In–Zn and In–Ga–Zn oxides read 0.45 to 0.75, and no oxide of Hf or Zr could be checked. Other temperatures are nearly unchecked, and the cold values can be much lower still, as Si₃N₄'s was at 100 K.", "cautions": ["Some of these results are doubtful; see the notes after them."], "at_300_k_w_per_m_k": 1.16, "along_x_y_and_z_at_300_k_w_per_m_k": [1.04, 1.29, 1.15], "by_temperature_w_per_m_k": {"100 K": 0.43, "150 K": 0.686, "200 K": 0.887, "250 K": 1.04, "300 K": 1.16, "400 K": 1.32, "500 K": 1.43, "600 K": 1.49}, "notes_on_the_results": {"cautions": ["In this cell, halving or doubling the Gaussian changes the value at 100 K by 12%."]}}, "dielectric_response": {"method": "Perturbation theory in r²SCAN+rVV10 by our DFT code, on a shifted 2×2×2 mesh, with the ions' part from the harmonic modes at Γ. One soft mode can dominate that part in a cell.", "known_error": "These weren't themselves checked against measurements. In 356 oxide cells both constants were a median 2% above those of a method in VASP, whose static constant erred by about 25% against measured oxides. That one was 1.6 to 1.8 times too high for five of nine films with much La or Zr, and only 0.4 to 0.6 of the four highest measured constants, those of Nb₂O₅, SrTa₂O₆, LaLuO₃ and a bismuth borate.", "electronic_dielectric_constant": 3.49, "static_dielectric_constant": 6.8, "mean_born_charges_e": {"B": 2.0, "N": -2.27, "O": -1.88, "Si": 3.25}}, "run_times": ["r²SCAN+rVV10 relaxation, perturbation theory with a field and Allen–Feldman sums in our DFT code (97 atoms): 287 s on 16 vCPUs (AMD EPYC)."]}